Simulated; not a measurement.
{"series": "Conductors on both sides of 7 atomic planes of Ti-terminated TiN(111)", "what_changes": "the conductor, and with it the match of the lattices", "about": "These values are gathered from the members' own records, and the series may have further members that aren't given here. A pair of members is compared in the methods that have both. The methods disagree on it if two put it in opposite orders, each by more than any stated margin, and it's otherwise too close to tell if one is within that margin. Signs are counted likewise. A percentage is null where the mean size is within the margin. Agreement between methods doesn't show that they're right.", "quantities": [{"quantity": "the specific resistance at 300 K, in fΩ m²", "methods_and_checks": [{"for": ["Cu(111)", "Al(111)", "Al-terminated CuAl2(110)", "Al3Sc(111)", "C54 TiSi2(001)", "CoAl(110)", "CoSi(001)", "Ir(111)", "IrAl(110)", "Mo(110)", "MoSi2(110)", "NiSi(010)", "Rh(111)", "RhAl(110)", "Ru(0001)", "RuAl(110)", "Si-terminated NiSi2(111)", "W(110)", "WSi2(110)"], "about": "Landauer transmission at zero bias between perfect leads, by plane-wave DFT, with every method on one structure. The value is 1/G − (1/G₁ + 1/G₂)/2, where G₁ and G₂ are the ballistic conductances of the two leads alone. This method missed its lab check. On sharp joins of 27 pairs of elemental metals, the main method differed from the resistances measured in cold, mostly sputtered multilayers by a factor of 1.8 on average, with 16 too high, and several off by over threefold. A magnet counted by a quarter of the sum of its two spins' resistances. Without the 4 pairs that mix most in those samples the mean factor was 1.6. Where two pairs' measurements differ by over 75%, it ordered them rightly 83% of the time. Through a layer of h-BN it was many orders of magnitude under the one measurement, whose transferred sheet may not have been in clean contact. We found no usable measurement for a conducting liner, a residue or a compound's join."}, {"for": ["Co(0001)"], "about": "Landauer transmission at zero bias between perfect leads, by plane-wave DFT, with every method on one structure. The value is 1/G − (1/G₁ + 1/G₂)/2, where G₁ and G₂ are the ballistic conductances of the two leads alone. In a magnet each spin's resistance is found alone, and the two are combined in parallel. This method missed its lab check. On sharp joins of 27 pairs of elemental metals, the main method differed from the resistances measured in cold, mostly sputtered multilayers by a factor of 1.8 on average, with 16 too high, and several off by over threefold. A magnet counted by a quarter of the sum of its two spins' resistances. Without the 4 pairs that mix most in those samples the mean factor was 1.6. Where two pairs' measurements differ by over 75%, it ordered them rightly 83% of the time. Through a layer of h-BN it was many orders of magnitude under the one measurement, whose transferred sheet may not have been in clean contact. We found no usable measurement for a conducting liner, a residue or a compound's join."}], "members": [{"member": "Cu(111)", "note": "13:9:13 cells of Cu:TiN:Cu, with their closest rows of metal atoms 14° apart and strains of up to 1.0%. Other forms, in r²SCAN: 3.84 (0.00 J/m² higher).", "r²SCAN": 3.88, "PBEsol": 3.66, "LAK": 4.08}, {"member": "Al(111)", "note": "4:4:4 cells of Al:TiN:Al, with their closest rows of metal atoms 0° apart and strains of up to 3.7%.", "r²SCAN": 7.97, "PBEsol": 8.66, "LAK": 7.28}, {"member": "Al-terminated CuAl2(110)", "note": "7:19:7 cells of CuAl2:TiN:CuAl2, with their closest rows of metal atoms 10° apart and strains of up to 1.8%. The given form has 18 atoms added to each lead's perfect face. That takes diffusion, so a real interface needn't reach it. In r²SCAN, PBEsol and LAK: a crystal's potential in the slab strays from its bulk's by over 0.15 eV somewhere, so the slab may be too short.", "r²SCAN": 7.11, "PBEsol": 7.73, "LAK": 6.64}, {"member": "Al3Sc(111)", "note": "1:4:1 cells of Al3Sc:TiN:Al3Sc, with their closest rows of metal atoms 0° apart and strains of up to 2.3%. Other forms, in r²SCAN: 8.76 (0.03 J/m² higher).", "r²SCAN": 10.1, "PBEsol": 11.3, "LAK": 8.95}, {"member": "C54 TiSi2(001)", "note": "3:7:3 cells of TiSi2:TiN:TiSi2, with their closest rows of metal or Si atoms 18° apart and strains of up to 3.0%.", "r²SCAN": 3.14, "PBEsol": 3.21, "LAK": 3.08}, {"member": "Co(0001)"}, {"member": "CoAl(110)"}, {"member": "CoSi(001)", "note": "5:12:5 cells of CoSi:TiN:CoSi, with their closest rows of metal or Si atoms 7° apart and strains of up to 2.4%. r²SCAN's resistance is with spin, and with moments of up to 0.8 μB at or near the film. Without spin the same structure has 50.8 fΩ m² (14% less), though that slab has about 15 Å of each crystal, k-points that span 57 Å and Fermi–Dirac occupations at 300 K. PBEsol and LDA lost those moments, which may be an artefact of r²SCAN, so the value without spin is the one to compare across methods. In r²SCAN, PBEsol and LDA: a crystal's potential in the slab strays from its bulk's by over 0.15 eV somewhere, so the slab may be too short. In r²SCAN, PBEsol and LDA: a crystal has few channels. In r²SCAN, PBEsol and LDA: the program recommends a higher cutoff, though in four stacks with CoSi one that was 1.6 times as high changed PBEsol's resistance by under 0.3%. In PBEsol and LDA: some or all of the moments that the run started with faded. The largest moment between the leads is 0.8 μB in r²SCAN, 0.0 μB in PBEsol and 0.0 μB in LDA. Other forms, in r²SCAN: 61.1 (0.04 J/m² higher).", "r²SCAN": 58.9, "PBEsol": 44.6, "LDA": 44.4}, {"member": "Ir(111)", "note": "16:13:16 cells of Ir:TiN:Ir, with their closest rows of metal atoms 14° apart and strains of up to 0.5%.", "r²SCAN": 1.8, "PBEsol": 1.76, "LAK": 1.85}, {"member": "IrAl(110)", "note": "6:10:6 cells of IrAl:TiN:IrAl, with their closest rows of metal atoms 19° apart and strains of up to 1.3%.", "r²SCAN": 10.3, "PBEsol": 9.23, "LAK": 11.8, "PBEsol+SOC": 12.8}, {"member": "Mo(110)", "note": "10:9:10 cells of Mo:TiN:Mo, with their closest rows of metal atoms 0° apart and strains of up to 0.9%.", "r²SCAN": 2.33, "PBEsol": 2.33, "LAK": 2.34}, {"member": "MoSi2(110)", "note": "3:7:3 cells of MoSi2:TiN:MoSi2, with their closest rows of metal or Si atoms 19° apart and strains of up to 0.8%. In r²SCAN, PBEsol and LAK: a crystal has few channels. ", "r²SCAN": 10.8, "PBEsol": 9.87, "LAK": 12.8}, {"member": "NiSi(010)", "note": "4:15:4 cells of NiSi:TiN:NiSi, with their closest rows of metal or Si atoms 5° apart and strains of up to 3.7%. Other forms, in r²SCAN: 4.6 (0.02 J/m² higher).", "r²SCAN": 3.93, "PBEsol": 3.87, "LAK": 3.92}, {"member": "Rh(111)", "note": "9:7:9 cells of Rh:TiN:Rh, with their closest rows of metal atoms 19° apart and strains of up to 1.2%.", "r²SCAN": 1.59, "PBEsol": 1.56, "LAK": 1.63}, {"member": "RhAl(110)", "note": "6:10:6 cells of RhAl:TiN:RhAl, with their closest rows of metal atoms 19° apart and strains of up to 1.7%. Other forms, in r²SCAN: 7.66 (0.01 J/m² higher).", "r²SCAN": 7.85, "PBEsol": 7.49, "LAK": 8.3}, {"member": "Ru(0001)", "note": "9:7:9 cells of Ru:TiN:Ru, with their closest rows of metal atoms 19° apart and strains of up to 1.6%. Other forms, in r²SCAN: 2.04 (0.01 J/m² higher).", "r²SCAN": 2.08, "PBEsol": 2.05, "LAK": 2.09}, {"member": "RuAl(110)", "note": "6:10:6 cells of RuAl:TiN:RuAl, with their closest rows of metal atoms 19° apart and strains of up to 1.6%.", "r²SCAN": 3.37, "PBEsol": 3.26, "LAK": 3.47}, {"member": "Si-terminated NiSi2(111)", "note": "7:12:7 cells of NiSi2:TiN:NiSi2, with their closest rows of metal or Si atoms 11° apart and strains of up to 1.9%. Other forms, in r²SCAN: 7.3 (0.01 J/m² higher).", "r²SCAN": 7.72, "PBEsol": 7.36, "LAK": 7.66}, {"member": "W(110)", "note": "10:9:10 cells of W:TiN:W, with their closest rows of metal atoms 0° apart and strains of up to 1.3%.", "r²SCAN": 2.76, "PBEsol": 2.72, "LAK": 2.82, "PBEsol+SOC": 3.42}, {"member": "WSi2(110)", "note": "3:7:3 cells of WSi2:TiN:WSi2, with their closest rows of metal or Si atoms 19° apart and strains of up to 1.0%. In r²SCAN, PBEsol, LAK and PBEsol+SOC: a crystal has few channels. ", "r²SCAN": 8.97, "PBEsol": 8.29, "LAK": 9.03, "PBEsol+SOC": 9.45}]}, {"quantity": "the work of adhesion (the least, where several interfaces were parted), in J/m²", "methods_and_checks": ["Plane-wave DFT, at 0 K, with the other methods as single points. Works of adhesion missed our lab check, on 12 similar pairs, nearly all with Cu. Clean cells at 0 K differed from the measurements, most of which were made hot, by 99% of their size on average (10 too high)."], "members": [{"member": "Cu(111)", "note": "13:9:13 cells of Cu:TiN:Cu, with their closest rows of metal atoms 14° apart and strains of up to 1.0%.", "r²SCAN": 3.7, "PBEsol": 3.89, "RPBE": 3.01}, {"member": "Al(111)", "note": "4:4:4 cells of Al:TiN:Al, with their closest rows of metal atoms 0° apart and strains of up to 3.7%.", "r²SCAN": 4.18, "PBEsol": 4.26, "RPBE": 3.63}, {"member": "Al-terminated CuAl2(110)", "note": "7:19:7 cells of CuAl2:TiN:CuAl2, with their closest rows of metal atoms 10° apart and strains of up to 1.8%. The given form has 18 atoms added to each lead's perfect face. That takes diffusion, so a real interface needn't reach it. ", "r²SCAN": 3.74, "PBEsol": 3.87, "RPBE": 3.16}, {"member": "Al3Sc(111)", "note": "1:4:1 cells of Al3Sc:TiN:Al3Sc, with their closest rows of metal atoms 0° apart and strains of up to 2.3%.", "r²SCAN": 3.92, "PBEsol": 4.03, "RPBE": 3.39}, {"member": "C54 TiSi2(001)", "note": "3:7:3 cells of TiSi2:TiN:TiSi2, with their closest rows of metal or Si atoms 18° apart and strains of up to 3.0%.", "r²SCAN": 3.87, "PBEsol": 4.02, "RPBE": 3.35}, {"member": "Co(0001)"}, {"member": "CoAl(110)"}, {"member": "CoSi(001)", "note": "5:12:5 cells of CoSi:TiN:CoSi, with their closest rows of metal or Si atoms 7° apart and strains of up to 2.4%.", "r²SCAN": 3.91, "PBEsol": 4.21, "RPBE": 3.43}, {"member": "Ir(111)", "note": "16:13:16 cells of Ir:TiN:Ir, with their closest rows of metal atoms 14° apart and strains of up to 0.5%.", "r²SCAN": 5.82, "PBEsol": 5.88, "RPBE": 4.97}, {"member": "IrAl(110)", "note": "6:10:6 cells of IrAl:TiN:IrAl, with their closest rows of metal atoms 19° apart and strains of up to 1.3%.", "r²SCAN": 4.17, "PBEsol": 4.3, "RPBE": 3.57}, {"member": "Mo(110)", "note": "10:9:10 cells of Mo:TiN:Mo, with their closest rows of metal atoms 0° apart and strains of up to 0.9%.", "r²SCAN": 5.05, "PBEsol": 5.21, "RPBE": 4.41}, {"member": "MoSi2(110)", "note": "3:7:3 cells of MoSi2:TiN:MoSi2, with their closest rows of metal or Si atoms 19° apart and strains of up to 0.8%.", "r²SCAN": 4.37, "PBEsol": 4.57, "RPBE": 3.83}, {"member": "NiSi(010)", "note": "4:15:4 cells of NiSi:TiN:NiSi, with their closest rows of metal or Si atoms 5° apart and strains of up to 3.7%.", "r²SCAN": 4.21, "PBEsol": 4.42, "RPBE": 3.58}, {"member": "Rh(111)", "note": "9:7:9 cells of Rh:TiN:Rh, with their closest rows of metal atoms 19° apart and strains of up to 1.2%.", "r²SCAN": 5.5, "PBEsol": 5.61, "RPBE": 4.67}, {"member": "RhAl(110)", "note": "6:10:6 cells of RhAl:TiN:RhAl, with their closest rows of metal atoms 19° apart and strains of up to 1.7%.", "r²SCAN": 3.84, "PBEsol": 4.0, "RPBE": 3.27}, {"member": "Ru(0001)", "note": "9:7:9 cells of Ru:TiN:Ru, with their closest rows of metal atoms 19° apart and strains of up to 1.6%.", "r²SCAN": 5.13, "PBEsol": 5.26, "RPBE": 4.38}, {"member": "RuAl(110)", "note": "6:10:6 cells of RuAl:TiN:RuAl, with their closest rows of metal atoms 19° apart and strains of up to 1.6%.", "r²SCAN": 4.71, "PBEsol": 4.82, "RPBE": 4.04}, {"member": "Si-terminated NiSi2(111)", "note": "7:12:7 cells of NiSi2:TiN:NiSi2, with their closest rows of metal or Si atoms 11° apart and strains of up to 1.9%.", "r²SCAN": 3.31, "PBEsol": 3.52, "RPBE": 2.84}, {"member": "W(110)", "note": "10:9:10 cells of W:TiN:W, with their closest rows of metal atoms 0° apart and strains of up to 1.3%.", "r²SCAN": 5.47, "PBEsol": 5.56, "RPBE": 4.78}, {"member": "WSi2(110)", "note": "3:7:3 cells of WSi2:TiN:WSi2, with their closest rows of metal or Si atoms 19° apart and strains of up to 1.0%.", "r²SCAN": 4.55, "PBEsol": 4.73, "RPBE": 3.98}]}]}